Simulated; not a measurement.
{"formula": "CsAu(NH3)", "space_group": "C2/c", "property": "Seebeck coefficient against doping and temperature", "of": {"carriers": "holes"}, "method": {"name": "Boltzmann equation at a constant relaxation time, on r²SCAN's bands with spin–orbit coupling", "program": "The DFT code and BoltzTraP2 26.3.1", "known_error": "In our only tests with gaps over 1 eV in r²SCAN, on three oxides and TiCoSb, whose gaps reach 2.2 eV, it fell short of all 14 measured coefficients, typically by a third. Our checks add no k-points between the lines that a note describes, so a value can occasionally be off by several times what they show, above all where many bands cross near an edge, as in a supercell."}, "notes": ["Each mass is that of one parabolic band with as many holes and the same conductivity or Seebeck coefficient. Those are of the holes alone, and count the undoped crystal's own among them.", "While one sign of carrier conducts, the coefficient depends on how the relaxation time changes with energy, and not on its length. The second set of values has scattering in proportion to the density of states, which in doped crystals missed measurements by more, nearly always falling short, and sometimes had the wrong sign.", "The highest power factor is sought among the dopings of 10¹⁷ to 10²¹ per cm³ that give the coefficient the carriers' own sign, and leave the Fermi level within 0.5 eV of the gap.", "Doping only moves the Fermi level in the static crystal's bands, which is crude at 10²¹ per cm³. Phonon drag and polarons are left out, and whether the crystal can be so doped or so heated isn't calculated."], "caution": "Some of these results are doubtful; see the notes after them.", "values": {"net_doping_per_cm3": [1e+18, 1e+19, 1e+20, 1e+21], "seebeck_coefficient_microvolt_per_K": {"300 K": [522, 323, 130, 25], "600 K": [585, 387, 191, 50], "900 K": [526, 429, 234, 78]}, "seebeck_coefficient_with_scattering_by_density_of_states_microvolt_per_K": {"300 K": [509, 311, 118, -16], "600 K": [563, 365, 166, -2], "900 K": [523, 395, 197, 22]}, "seebeck_coefficient_by_axis_microvolt_per_K": {"best conducting": {"300 K": [523, 325, 132, 26], "600 K": [588, 389, 194, 48], "900 K": [561, 431, 236, 71]}, "second": {"300 K": [520, 322, 128, 6], "600 K": [580, 381, 184, 30], "900 K": [504, 418, 223, 65]}, "third": {"300 K": [472, 275, 102, 159], "600 K": [725, 534, 384, 192], "900 K": [null, 635, 455, 197]}}, "conductivity_over_relaxation_time_1e18_per_ohm_m_s": {"300 K": [0.041, 0.41, 3.9, 22], "600 K": [0.036, 0.36, 3.4, 21], "900 K": [0.035, 0.31, 3.0, 20]}, "conductivity_over_relaxation_time_by_axis_1e18_per_ohm_m_s": {"best conducting": {"300 K": [0.073, 0.73, 7.0, 43], "600 K": [0.065, 0.65, 6.3, 40], "900 K": [0.063, 0.57, 5.5, 37]}, "second": {"300 K": [0.048, 0.48, 4.6, 20], "600 K": [0.042, 0.42, 3.9, 19], "900 K": [0.04, 0.35, 3.3, 18]}, "third": {"300 K": [0.0006, 0.0057, 0.039, 2.6], "600 K": [0.00059, 0.0059, 0.062, 3.4], "900 K": [0.0027, 0.013, 0.15, 4.1]}}, "undoped_seebeck_coefficient_microvolt_per_K": {"600 K": -100, "900 K": -96}, "undoped_seebeck_coefficient_with_scattering_by_density_of_states_microvolt_per_K": {"600 K": 63, "900 K": 39}, "undoped_seebeck_coefficient_by_axis_microvolt_per_K": {"best conducting": {"600 K": 166, "900 K": 75}, "second": {"600 K": -132, "900 K": -154}, "third": {"600 K": -1004, "900 K": -643}}, "undoped_conductivity_over_relaxation_time_1e18_per_ohm_m_s": {"600 K": 0.00035, "900 K": 0.017}, "undoped_conductivity_over_relaxation_time_by_axis_1e18_per_ohm_m_s": {"best conducting": {"600 K": 0.00051, "900 K": 0.025}, "second": {"600 K": 0.00042, "900 K": 0.021}, "third": {"600 K": 0.00013, "900 K": 0.0057}}, "undoped_carriers_of_each_sign_per_cm3": {"600 K": 4600000000000000.0, "900 K": 2.5e+17}, "fermi_level_below_the_valence_band_top_eV": {"300 K": [-0.1, -0.04, 0.04, 0.28], "600 K": [-0.25, -0.13, 0.01, 0.27], "900 K": [-0.41, -0.23, -0.04, 0.25]}, "conductivity_mass_in_electron_masses": {"300 K": [0.69, 0.7, 0.73, 1.3], "600 K": [0.78, 0.79, 0.82, 1.3], "900 K": [0.91, 0.91, 0.95, 1.4]}, "seebeck_mass_in_electron_masses": {"300 K": [1.2, 1.2, 1.1, 0.84], "600 K": [1.0, 1.0, 0.96, 0.84], "900 K": [0.95, 0.95, 0.92, 0.9]}, "highest_power_factor_over_relaxation_time_1e10_W_per_m_K2_s": {"300 K": 7.0, "600 K": 13, "900 K": 18}, "doping_at_that_power_factor_per_cm3": {"300 K": 6e+19, "600 K": 1e+20, "900 K": 2e+20}, "seebeck_coefficient_at_that_power_factor_microvolt_per_K": {"300 K": 170, "600 K": 175, "900 K": 173}, "gap_of_these_bands_eV": 1.06}, "structure": {"cell": {"a": 7.623, "b": 7.007, "c": 16.654, "beta": 103.5}, "sites": [["Cs", "8f", 0.0717, 0.1258, 0.3949], ["Au", "8f", 0.102, 0.3753, 0.951], ["N", "8f", 0.2222, 0.519, 0.2489], ["H", "8f", 0.1695, 0.4542, 0.7991], ["H", "8f", 0.2466, 0.376, 0.2493], ["H", "8f", 0.1207, 0.4554, 0.6975]], "relaxed_in": "r²SCAN", "starting_structure": "a measured one from the Crystallography Open Database"}, "ground_state": {"method": "r²SCAN", "program": "dft", "energy_above_hull_meV_per_atom": 12, "magnetic_order": "none"}, "notes_on_the_results": {"notes": ["The undoped crystal's own electrons and holes change the coefficient by 10 μV/K or more up to 10¹⁸ per cm³ at 900 K, and the second set's often at heavier doping and lower temperature too. Those values hang on the gap, and on giving electrons and holes the same relaxation time. r²SCAN usually makes a gap too narrow. HSE06 gives these bands a gap of 1.08 eV.", "The bands have a gap of 1.06 eV, against a gap of 1.09 eV without spin–orbit coupling.", "The sums count the calculated bands' states within 1.2 eV of the band edges, with BoltzTraP2's limit on the Fermi function's argument (fd._FD_XMAX) set to 60. For the second set, our script finds the mean squared velocity at each energy in bins of 0.005 meV, on up to eight randomly shifted k-meshes.", "BoltzTraP2 interpolated the bands from 1,258 k-points that symmetry leaves distinct, and misses further points near the edges by about 1 meV. The crystal's lattice planes lie up to 16.2 Å apart, so each k-point near a band edge was put on a line of 16 across the zone, at right angles to those planes. As a check, the sums were repeated with lines of half as many, and with a Fourier series that is smoother from one line to the next, each time with other random shifts. That changes the given tables of Seebeck coefficients and conductivities by 3% or less, with a coefficient's size taken as at least 86 μV/K and at most 500. Any that it changes by over 5%, or doesn't give, is null, as is an axis's coefficient wherever its conductivity is. So is any mass or power factor that rests on one, or itself changes by over 10%, or whose best doping isn't settled.", "The undoped values hang on the gap, and the coefficient above all on the assumption that electrons and holes have the same relaxation time. At 600 and 900 K the two sets disagree even in its sign, so the bands alone don't settle it. At 600 K they hold only for a perfect crystal, since a real one's defects can outnumber so few carriers. At 300 K so few carriers cross the gap that they aren't given.", "The values without an axis are for grains of all orientations side by side. In so low a symmetry the axes are the conductivity's principal ones, which are found anew at each doping and temperature. It can conduct under 5% as well along the third as it does at best, so the coefficient there is of little use, and a few carriers of the other sign can set it.", "The remaining notes are on the crystal's structure and ground state.", "At its size, the gap in r²SCAN is typically 20 to 40% too narrow, by our tests, and can be under half the real one."]}, "run_times": {"this_property": ["r²SCAN+SOC single point with band energies, 4 runs (24 atoms, 24 k-points): from 28 s (bands at 32 k-points) to 1.8 min (bands at 143 k-points) on 16 vCPUs (AMD EPYC), summing to 5.6 min.", "r²SCAN+SOC single point with band energies, 4 runs (24 atoms, 24 k-points): from 1.8 min to 6.5 min (both of those: bands at 214 k-points) on 16 vCPUs (Intel Xeon), summing to 18 min.", "BoltzTraP2, band interpolation and Boltzmann transport, 3 runs (24 atoms, 6 bands): from 10 s (634 irreducible k-points) to 46 s (1,258 irreducible k-points) on 4 vCPUs (AMD EPYC), summing to 89 s.", "Together these used 6.4 vCPU-hours."]}}